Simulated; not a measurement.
{"formula": "CuSeF6", "space_group": "P-1", "property": "relaxed structure and formation energy", "method": {"name": "r²SCAN+U (U = 3 eV on Cu)", "program": "dft", "known_error": "On oxides, oxysalts and halides of mono- and divalent Cu in our tests, each left out of the fit of its elements' energies, it missed measured formation enthalpies by 0.02 eV per atom on average. Its competing phases and elements may have used any of our builds. Put on one zero, their energies agreed within 0.13 meV per atom in nine of ten, but about one magnetic run in fifty ended in another state."}, "notes": ["DFT took every step of the relaxation. No distortion of lower symmetry was looked for, except any that an order of spins or orbitals brings, so the crystal may be unstable against one.", "The hull is built from a list of measured and predicted phases of these elements, in the same method. Most of those were relaxed by a learned potential and then loosely by DFT, which in a few left the potential's cell as it was.", "The energies of the metals with a U, and of O₂, F₂ and Cl₂, each have a shift that is fitted to measured formation enthalpies.", "A label such as F1 counts that element's sites, in the structure's order.", "The formation energy is relative to Cu's fitted energy, trigonal Se and F₂'s fitted energy.", "Our list of phases has no other structure of this formula, so none was compared.", "Its gap is called direct or indirect in the zone of the magnetic cell, which is twice as large as the crystal's primitive cell and folds its bands.", "In our tests on five chlorides and bromides, the gap in r²SCAN with a U was up to 1.5 eV too narrow. We have tested no fluoride, whose gap may be several eV too narrow.", "r²SCAN+U can choose the wrong magnetic order, or give one to a crystal that really has none.", "With a U, an order of the d orbitals can distort a crystal far more than it really does."], "caution": "Some of these results are doubtful; see the notes after them.", "structure": {"cell": {"a": 4.999, "b": 5.086, "c": 5.373, "alpha": 91.81, "beta": 115.72, "gamma": 119.2}, "sites": [["Cu", "1a", 0, 0, 0], ["Se", "1g", 0, 0.5, 0.5], ["F", "2i", 0.1316, 0.8869, 0.7522], ["F", "2i", 0.1397, 0.7403, 0.2603], ["F", "2i", 0.4794, 0.6082, 0.7418]], "relaxed_in": "r²SCAN+U (U = 3 eV on Cu)", "before_relaxation": {"source": "a calculated one from the Alexandria database", "space_group": "R-3", "cell": {"a": 5.311, "c": 13.919}, "sites": [["Cu", "3a", 0, 0, 0], ["Se", "3b", 0, 0, 0.5], ["F", "18f", 0.0095, 0.4095, 0.2475]]}}, "values": {"formation_energy_eV_per_atom": -1.698, "energy_above_hull_meV_per_atom": 143, "band_gap_eV": 1.7, "gap_is_direct": false, "least_direct_gap_eV": 1.71, "density_g_per_cm3": 4.17, "volume_Å3_per_atom": 12.77, "magnetic_order": "antiferromagnetic", "kind_of_order_is_decided_in_this_method": true, "net_moment_μB_per_formula_unit": 0.0, "dimensions_of_bonding": 3, "is_polar": false, "nearest_neighbours_Å": {"Cu–F": 1.9, "Se–F": 1.92}, "neighbours": {"Cu": "6 F (2 at 1.90, 2 at 2.07 and 2 at 2.09 Å) [CuF₆ octahedron]", "Se": "6 F (4 at 1.92 and 2 at 1.98 Å) [SeF₆ octahedron]", "F1": "1 Cu at 1.90 Å and 1 Se at 1.98 Å (Cu–F–Se 139°)", "F2": "1 Se at 1.92 Å and 1 Cu at 2.09 Å (Se–F–Cu 139°)", "F3": "1 Se at 1.92 Å and 1 Cu at 2.07 Å (Se–F–Cu 141°)"}, "lowest_mixture_of_other_formulas": [{"formula": "SeF4", "space_group": "P2_12_12_1", "share_of_atoms": 0.625, "formation_energy_eV_per_atom": -1.818, "structure_is_from": "the Materials Project"}, {"formula": "CuF2", "space_group": "P2_1/c", "share_of_atoms": 0.375, "formation_energy_eV_per_atom": -1.878, "structure_is_from": "the Materials Project"}], "energy_above_that_mixture_meV_per_atom": 143}, "notes_on_the_results": {"notes": ["The crystal's relaxation began in space group R-3 with 8 atoms in the primitive cell, and didn't keep that symmetry.", "Through its 6 F, Cu shares corners with 6 Se. Through its 6 F, Se shares corners with 6 Cu.", "Occupations of the d shells' natural orbitals, out of 1 for each spin, with U = 3 eV on Cu: Cu, majority 1.00, 0.99 × 4 and minority 1.00, 0.99 × 3, 0.19.", "The electrons with a U may settle in several states, and this is the lowest that a search found in this cell. The orbitals with a U have less symmetry than the starting structure, and the atoms were free to follow."]}, "run_times": {"relaxation_and_ground_state": ["The learned potential PET-MAD, first guess at the structure, which DFT may not use (8 atoms): 10 s on 4 vCPUs (Intel Xeon).", "r²SCAN+U single point, 2 runs (8 atoms, 98 k-points, spin-polarised): 12 to 15 s each on 4 vCPUs (AMD EPYC).", "r²SCAN+U search for the lowest filling of the orbitals, 6 runs (spin-polarised, light settings): from 14 s (16 atoms, 18 k-points) to 36 s (8 atoms, 3×3×3 k-mesh) on 4 vCPUs (AMD EPYC), summing to 2.5 min.", "r²SCAN+U single point, 26 runs: from 6 s (8 atoms, 100 k-points, light settings) to 49 s (8 atoms, 98 k-points, spin-polarised) on 4 vCPUs, summing to 9.6 min.", "r²SCAN+U single point, 20 runs (spin-polarised): from 7 s (16 atoms, 48 k-points, light settings) to 23 s (8 atoms, 384 k-points) on 16 vCPUs (AMD EPYC), summing to 3.8 min.", "r²SCAN+U relaxation, 6 runs (8 atoms, spin-polarised): from 9 s (4×4×4 k-mesh, 5 steps) to 36 s (80 k-points, 24 steps) on 16 vCPUs (AMD EPYC), summing to 1.7 min.", "r²SCAN+U relaxation (8 atoms, 98 k-points, spin-polarised, 7 steps): 64 s on 4 vCPUs (Intel Xeon).", "r²SCAN+U single point with band energies, 3 runs (16 atoms, 192 k-points, spin-polarised): from 19 s (bands at 15 k-points) to 33 s (bands at 177 k-points) on 16 vCPUs (AMD EPYC), summing to 73 s.", "Together these used 2.7 vCPU-hours."]}}